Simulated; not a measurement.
{"material": "amorphous Al₇₀Hf₃₀ oxynitride with 32% N", "nominal_atomic_percent": {"Al": 28.9, "Hf": 12.38, "N": 18.79, "O": 39.93}, "how_its_cells_were_made": "The learned potential PET-MAD-S 1.6 cooled 6 melts of about 99 atoms (starting temperature 3700 to 4400 K) at 82 to 97 K/ps, with its pressure corrected to DFT's, to 45% of their starting temperature, and then to 300 K in a few ps. VASP, in r²SCAN+rVV10 without spin, then relaxed each glass's atoms and volume at 0 K. Springs kept the hot anions from pairing. So fast a quench leaves more disorder than a real glass has, and the composition may really crystallise or unmix.", "cell": "Number 3 of 6. One cell's values scatter about the glass's.", "atoms_in_the_cell": {"Al": 29, "Hf": 13, "N": 19, "O": 41}, "structure": {"method": "A learned potential's quench, last relaxed in r²SCAN+rVV10 by our DFT code.", "cubic_cell_side_angstrom": 10.506, "positions_angstrom": {"Al": [[3.49, 2.1, 10.03], [0.05, 5.2, 2.45], [8.67, 7.52, 9.09], [7.02, 1.28, 7.15], [1.75, 2.94, 8.43], [5.22, 0.94, 4.43], [6.61, 3.17, 10.3], [3.43, 3.54, 3.47], [8.56, 2.7, 2.23], [9.53, 2.09, 9.58], [5.62, 8.47, 3.25], [10.1, 5.92, 6.75], [2.63, 5.14, 0.31], [5.92, 6.22, 10.42], [6.02, 4.53, 2.43], [8.11, 8.42, 6.18], [0.94, 2.53, 1.88], [8.4, 0.7, 4.53], [5.59, 0.26, 9.86], [5.23, 9.22, 7.73], [7.83, 5.99, 4.6], [4.0, 1.34, 7.17], [10.38, 5.11, 9.74], [1.51, 10.39, 8.94], [0.18, 10.3, 5.66], [9.51, 10.23, 8.32], [3.08, 9.26, 5.45], [4.41, 4.93, 8.85], [6.74, 0.05, 2.02]], "Hf": [[9.64, 0.03, 1.29], [2.85, 0.38, 2.09], [0.9, 7.8, 0.64], [3.79, 8.36, 0.33], [3.22, 6.52, 3.22], [10.34, 7.96, 4.18], [2.82, 4.68, 6.17], [5.98, 3.59, 5.47], [0.2, 3.25, 5.05], [7.65, 4.64, 7.96], [2.53, 7.09, 8.15], [5.22, 6.73, 5.87], [8.25, 7.28, 1.49]], "N": [[1.41, 6.16, 6.76], [8.23, 0.92, 2.71], [6.76, 5.45, 6.27], [10.37, 0.38, 9.8], [6.82, 1.33, 5.3], [9.12, 6.97, 5.63], [2.68, 1.28, 8.51], [9.29, 5.92, 8.47], [6.13, 4.72, 9.39], [2.01, 8.68, 9.58], [9.02, 9.57, 5.1], [5.53, 0.51, 7.93], [4.05, 5.88, 7.35], [4.25, 5.27, 4.65], [3.06, 3.84, 9.46], [4.11, 6.43, 9.98], [5.14, 10.33, 3.02], [10.01, 3.53, 3.1], [1.38, 9.2, 4.84]], "O": [[1.07, 6.48, 3.38], [6.98, 3.28, 1.53], [4.03, 8.05, 4.49], [9.93, 5.89, 0.84], [7.09, 0.29, 0.3], [4.09, 10.5, 0.46], [6.86, 3.01, 7.2], [2.42, 6.63, 1.31], [2.42, 2.13, 3.13], [1.38, 4.27, 1.4], [0.52, 10.17, 7.38], [1.37, 6.06, 9.68], [2.26, 1.78, 0.71], [2.21, 9.04, 1.7], [9.68, 2.24, 0.89], [5.25, 2.08, 10.15], [8.16, 3.19, 9.51], [6.35, 8.4, 6.64], [9.97, 8.6, 2.22], [10.05, 1.4, 5.16], [4.24, 3.03, 6.58], [7.03, 4.46, 3.88], [4.15, 4.6, 2.13], [3.89, 0.39, 5.59], [7.12, 8.79, 2.17], [6.56, 7.28, 4.25], [0.68, 0.64, 2.24], [6.6, 5.94, 1.55], [4.59, 7.61, 2.09], [3.63, 8.64, 7.07], [1.51, 3.16, 6.71], [8.61, 8.78, 7.89], [4.91, 2.64, 3.89], [5.25, 8.93, 9.47], [0.22, 3.41, 9.18], [8.97, 6.26, 3.13], [9.49, 4.31, 6.17], [1.96, 4.22, 4.36], [9.5, 8.33, 10.42], [8.57, 1.12, 7.97], [7.29, 7.24, 10.08]]}}, "density": {"method": "The volume that VASP's r²SCAN+rVV10 gave after the learned potential's quench.", "known_error": "It was 4% from the measured density (root mean square) in 45 oxide glasses and dense films.", "g_per_cm3": 5.76}, "thermal_conductivity": {"method": "Calculated by the harmonic theory of Allen and Feldman, in r²SCAN+rVV10 without spin, by our plane-wave PAW DFT code. That relaxed the cell's atoms again at its volume, to 0.003 eV/Å, and found its force constants by perturbation theory, at 500 eV and Γ. They were interpolated to 4×4×4 wavevectors, with the long-ranged forces of the Born charges. A mode's diffusivity sums its couplings to the others by the heat flux, and we gave that sum's delta function a Gaussian's standard deviation of 1.4 meV, which is four spacings of the lower half of the modes. The modes have Bose–Einstein statistics, and the structure is frozen at every temperature. Anharmonicity, the long free paths of sound waves, any electrons' heat and a film's interfaces are left out.", "known_error": "It usually reads low, and it failed its check on films. For about 55 bulk oxide glasses at room temperature, it gave a median 0.8 of the measured value, and 0.65 to 1.1 for eight in ten. About a quarter of those were measured as diffusivities, which we multiplied by our own heat capacities. For 19 oxide and nitride films the median was 0.8 too, but that range was 0.5 to 1.6, and it predicted the changes between one laboratory's films no better than assuming none. In–Zn and In–Ga–Zn oxides read 0.45 to 0.75, and no oxide of Hf or Zr could be checked. Other temperatures are nearly unchecked, and the cold values can be much lower still, as Si₃N₄'s was at 100 K.", "at_300_k_w_per_m_k": 0.973, "along_x_y_and_z_at_300_k_w_per_m_k": [1.04, 0.933, 0.952], "by_temperature_w_per_m_k": {"100 K": 0.367, "150 K": 0.575, "200 K": 0.746, "250 K": 0.876, "300 K": 0.973, "400 K": 1.1, "500 K": 1.17, "600 K": 1.22}}, "dielectric_response": {"method": "Perturbation theory in r²SCAN+rVV10 by our DFT code, on a shifted 2×2×2 mesh, with the ions' part from the harmonic modes at Γ. One soft mode can dominate that part in a cell.", "known_error": "These weren't themselves checked against measurements. In 356 oxide cells both constants were a median 2% above those of a method in VASP, whose static constant erred by about 25% against measured oxides. That one was 1.6 to 1.8 times too high for five of nine films with much La or Zr, and only 0.4 to 0.6 of the four highest measured constants, those of Nb₂O₅, SrTa₂O₆, LaLuO₃ and a bismuth borate.", "electronic_dielectric_constant": 4.04, "static_dielectric_constant": 12.8, "mean_born_charges_e": {"Al": 2.8, "Hf": 4.5, "N": -2.58, "O": -2.21}}, "run_times": ["r²SCAN+rVV10 relaxation, perturbation theory with a field and Allen–Feldman sums in our DFT code (102 atoms): 500 s on 16 vCPUs (AMD EPYC)."]}